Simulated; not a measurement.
{"formula": "Ac2ScInO6", "space_group": "P2_1/c", "property": "effective masses", "method": {"name": "r²SCAN without spin–orbit coupling or phonons, as the bare bands' conductivity masses, averaged over each edge's carriers at 300 K", "program": "The DFT code and BoltzTraP2 26.3.1", "known_error": "In our tests against HSE06 with spin–orbit coupling, r²SCAN's mean masses were 8% off for the electrons of 12 semiconductors and 13% off for the holes of nine, which were mostly too light."}, "notes": ["A carrier's mass is the harmonic mean over directions.", "The distance to the next band is the least at one k-point, among the states within 0.1 eV of the edge.", "Coordinates of k are in the reciprocal axes of the conventional cell.", "The remaining notes are on the crystal's structure and ground state.", "The gap in r²SCAN is typically 20 to 30% too narrow, by our tests."], "structure": {"cell": {"a": 5.842, "b": 5.912, "c": 10.135, "beta": 125.13}, "sites": [["Sc", "2a", 0, 0, 0], ["In", "2d", 0.5, 0, 0.5], ["Ac", "4e", 0.2414, 0.0377, 0.7502], ["O", "4e", 0.1593, 0.2144, 0.4529], ["O", "4e", 0.2403, 0.7066, 0.4546], ["O", "4e", 0.3317, 0.0256, 0.2459]], "relaxed_in": "r²SCAN", "starting_structure": "a calculated one from the Alexandria database"}, "values": {"electron_mass_mₑ": 0.4, "electron_masses_by_direction_mₑ": {"along b": 0.38, "at 15° from the normal to the ab plane": 0.4, "at 15° from a": 0.41}, "electron_density_of_states_mass_mₑ": 0.39, "effective_density_of_conduction_states_at_300_K_per_cm3": 6.1e+18, "conduction_bottom_at": "Γ", "distance_to_the_next_conduction_band_eV": 0.34, "hole_mass_mₑ": 1.3, "hole_masses_by_direction_mₑ": {"at 21° from [101]": 1.1, "along b": 1.3, "at 14° from [10−1]": 1.8}, "hole_density_of_states_mass_mₑ": 1.2, "effective_density_of_valence_states_at_300_K_per_cm3": 3.4e+19, "valence_top_at": "zone-boundary point k = (0.5, 0, 0)", "distance_to_the_next_valence_band_eV": 0.07}, "ground_state": {"method": "r²SCAN", "program": "dft", "energy_above_hull_meV_per_atom": 0, "magnetic_order": "none"}, "run_times": {"this_property": ["r²SCAN single point with band energies, 6 runs (20 atoms, 36 k-points): from 20 s (bands at 63 k-points) to 83 s (bands at 274 k-points) on 16 vCPUs, summing to 4.4 min.", "BoltzTraP2, band interpolation and Boltzmann transport (20 atoms, 8 bands, 598 irreducible k-points): 23 s on 4 vCPUs (AMD EPYC).", "Together these used 72 vCPU-minutes."]}}